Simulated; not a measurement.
{"formula": "Ti4Al2CN", "space_group": "P-3m1", "property": "surface energy and work function", "of": {"face": "(1 0 -1 0)", "termination": "Al (out of Ti2Al), with 2 Ti (out of Ti2Al) at 0.87 Å and CN at 1.74 Å beneath it as cut"}, "method": {"name": "r²SCAN on a slab", "program": "dft", "known_error": "In our r²SCAN tests, work functions were 0.2 eV too low on average and up to 0.7 (37 faces of 16 crystals), and five elements' mean surface energies within 21% of measurement; compounds' are untested."}, "notes": ["The surface stress is rough: in our test on one face of a metal, it went from 0.8 to 1.9 N/m with the mesh and the thickness.", "The cut isn't flat, but goes round some atoms.", "The cut breaks 29.1 Ti–Ti (2.88 to 3.02 Å), 9.7 Al–Al (3.02 Å), 9.7 Ti–Al (2.84 to 2.87 Å), 4.9 Ti–C (2.09 Å) and 4.9 Ti–N (2.09 Å) bonds per nm², for the two new faces together.", "The slab is bare and stoichiometric. A learned potential (PET-OMat) chose its cut and starting positions, from which r²SCAN relaxed it. A reconstruction may have been missed, and no other thickness was tried."], "values": {"surface_energy_J_per_m2": 1.95, "work_function_eV": 4.04, "tensile_surface_stress_averaged_over_directions_N_per_m": 1.4, "outer_atoms_move_out_from_slab_middle_A": {"Al": -0.31}}, "structure": {"cell": {"a": 3.018, "c": 13.642}, "sites": [["Ti", "2d", "1/3", "2/3", 0.0851], ["Ti", "2d", "1/3", "2/3", 0.4159], ["Al", "2d", "1/3", "2/3", 0.748], ["C", "1a", 0, 0, 0], ["N", "1b", 0, 0, 0.5]], "relaxed_in": "r²SCAN", "starting_structure": "a calculated one from the Materials Project", "slab": {"atoms": 32, "thickness_A": 10.5, "surface_cell": {"a": 3.02, "b": 13.64, "gamma": 90.0}}}, "ground_state": {"method": "r²SCAN", "program": "dft", "energy_above_hull_meV_per_atom": 4, "magnetic_order": "none"}, "run_times": {"this_property": ["The learned potential PET-OMat, first guess at the structure, which DFT may not use (8 atoms): 13 s on 4 vCPUs (AMD EPYC).", "The learned potential PET-OMat, screening and relaxations of candidate slabs, 3 runs (at most 112 atoms): from 43 s (1 face) to 3.7 min (14 faces) on 16 vCPUs (AMD EPYC), summing to 5.2 min.", "r²SCAN relaxation in a fixed cell (8 atoms, 144 k-points, cell with vacuum, 5 steps): 22 s on 4 vCPUs (Intel Xeon Platinum 8375C).", "r²SCAN single point, 4 runs (8 atoms): from 16 s (1,620 k-points) to 1.9 min (1,872 k-points) on 4 vCPUs (Intel Xeon), summing to 4.2 min.", "r²SCAN single point, 2 runs (32 atoms, 72 k-points, cell with vacuum): 19 to 99 s each on 16 vCPUs.", "r²SCAN relaxation in a fixed cell, 2 runs (32 atoms, 36 k-points, cell with vacuum, 5 steps): 60 s to 2.1 min each on 16 vCPUs (Intel Xeon).", "Together these used 3.1 vCPU-hours.", "These runs were for 3 cuts of its faces together."]}}